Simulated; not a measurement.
{"formula": "Zr2Pd2Cu2GaAl", "space_group": "P-4m2", "property": "relaxed structure and formation energy", "method": {"name": "r²SCAN", "program": "dft", "known_error": "On alloys and other crystals with few anions or none in our tests, it missed measured formation enthalpies by 0.05 eV per atom and volumes by 1.5% on average. Its competing phases and elements may have used any of our builds. Put on one zero, their energies agreed within 0.13 meV per atom in nine of ten, but about one magnetic run in fifty ended in another state."}, "notes": ["A learned potential took the relaxation's first steps, and DFT finished it. No distortion of lower symmetry was looked for, except any that an order of spins or orbitals brings, so the crystal may be unstable against one.", "The hull is built from a list of measured and predicted phases of these elements, in the same method. Most of those were relaxed by a learned potential and then loosely by DFT, which in a few left the potential's cell as it was.", "In our tests the cohesive energies of 22 transition metals missed by 0.4 eV per atom on average, and a compound carries its elements' errors in proportion.", "The states at the Fermi level are averaged over about 0.1 eV.", "A label such as Zr1 counts that element's sites, in the structure's order.", "Our list of phases has no other structure of this formula, so none was compared."], "structure": {"cell": {"a": 4.47, "c": 6.306}, "sites": [["Zr", "1a", 0, 0, 0], ["Zr", "1c", 0.5, 0.5, 0.5], ["Pd", "2g", 0, 0.5, 0.254], ["Cu", "2g", 0, 0.5, 0.7476], ["Ga", "1b", 0.5, 0.5, 0], ["Al", "1d", 0, 0, 0.5]], "relaxed_in": "r²SCAN", "before_relaxation": {"source": "a calculated one from the Open Quantum Materials Database", "space_group": "P-4m2", "cell": {"a": 4.498, "c": 6.384}, "sites": [["Zr", "1a", 0, 0, 0], ["Zr", "1c", 0.5, 0.5, 0.5], ["Pd", "2g", 0, 0.5, 0.2538], ["Cu", "2g", 0, 0.5, 0.7452], ["Ga", "1b", 0.5, 0.5, 0], ["Al", "1d", 0, 0, 0.5]]}}, "values": {"formation_energy_eV_per_atom": -0.586, "energy_above_hull_meV_per_atom": 54, "cohesive_energy_eV_per_atom": 4.81, "band_gap_eV": 0.0, "states_at_fermi_level_per_eV_per_atom": 0.35, "unenhanced_sommerfeld_coefficient_mJ_per_K2_per_mol_of_atoms": 0.83, "density_g_per_cm3": 8.16, "volume_Å3_per_atom": 15.75, "magnetic_order": "none", "dimensions_of_bonding": 3, "is_polar": false, "nearest_neighbours_Å": {"Pd–Al": 2.72, "Zr–Pd": 2.72, "Zr–Cu": 2.73, "Cu–Ga": 2.74}, "neighbours": {"Zr1": "4 Cu at 2.74 Å, 4 Pd at 2.75 Å, 2 Al at 3.15 Å and 4 Ga at 3.16 Å", "Zr2": "4 Pd at 2.72 Å, 4 Cu at 2.73 Å, 2 Ga at 3.15 Å and 4 Al at 3.16 Å", "Pd": "4 Zr (2 at 2.72 and 2 at 2.75 Å), 2 Al at 2.72 Å, 2 Ga at 2.75 Å and 6 Cu (1 at 3.11, 4 at 3.16 and 1 at 3.19 Å)", "Cu": "4 Zr (2 at 2.73 and 2 at 2.74 Å), 2 Al at 2.73 Å, 2 Ga at 2.74 Å and 6 Pd (1 at 3.11, 4 at 3.16 and 1 at 3.19 Å)", "Ga": "4 Cu at 2.74 Å, 4 Pd at 2.75 Å and 6 Zr (2 at 3.15 and 4 at 3.16 Å)", "Al": "4 Pd at 2.72 Å, 4 Cu at 2.73 Å and 6 Zr (2 at 3.15 and 4 at 3.16 Å)"}, "lowest_mixture_of_other_formulas": [{"formula": "ZrPdCu4", "space_group": "F-43m", "share_of_atoms": 0.321, "formation_energy_eV_per_atom": -0.342, "structure_is_from": "OQMD"}, {"formula": "Zr6Pd16Al7", "space_group": "Fm-3m", "share_of_atoms": 0.281, "formation_energy_eV_per_atom": -0.877, "structure_is_by_analogy": true}, {"formula": "ZrGa", "space_group": "I4_1/amd", "share_of_atoms": 0.25, "formation_energy_eV_per_atom": -0.724, "structure_is_from": "the Materials Project"}, {"formula": "PdAl", "space_group": "P2_13", "share_of_atoms": 0.083, "formation_energy_eV_per_atom": -0.926, "structure_is_from": "the Materials Project"}, {"formula": "Zr6Cu16Al7", "space_group": "Fm-3m", "share_of_atoms": 0.065, "formation_energy_eV_per_atom": -0.39, "structure_is_from": "the Materials Project"}], "energy_above_that_mixture_meV_per_atom": 54}, "notes_on_the_results": {"notes": ["The formation energy is relative to ω-Zr (lower in r²SCAN than its usual form), fcc Pd (ferromagnetic in r²SCAN, unlike the real metal; the moments lower that metal by about 10 meV per Pd atom), fcc Cu, α-Ga and fcc Al.", "No lower state came from starting with parallel spins."]}, "run_times": {"relaxation_and_ground_state": ["The learned potential PET-MAD, first guess at the structure, which DFT may not use (8 atoms): 13 s on 4 vCPUs (AMD EPYC).", "r²SCAN single point, 5 runs (8 atoms): from 12 s (72 k-points, spin-polarised) to 29 s (720 k-points) on 4 vCPUs, summing to 1.7 min.", "r²SCAN relaxation (8 atoms, 294 k-points, 4 steps): 16 s on 4 vCPUs (AMD EPYC).", "r²SCAN relaxation (8 atoms, 720 k-points, 4 steps): 8 s on 16 vCPUs (AMD EPYC).", "r²SCAN single point with band energies (8 atoms, 392 k-points, bands at 186 k-points): 36 s on 4 vCPUs (AMD EPYC).", "Together these used 13 vCPU-minutes."]}}